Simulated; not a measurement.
{"formula": "Ni2Pt2GeSi", "space_group": "P4mm", "property": "plasma frequency and Fermi velocity", "method": {"name": "r²SCAN", "program": "The DFT code and BoltzTraP2 26.3.1", "known_error": "In our tests on 28 metals, its plasma frequencies missed the measured ones by 13% in the median and were mostly too high, most of all in the magnets Fe and FeSn, at 1.7 and 2.6 times the measured."}, "notes": ["BoltzTraP2 interpolated the bands from 250 irreducible k-points. The sums over the Fermi surface are at 300 K, without spin–orbit coupling. The plasma frequency is Drude's, unscreened. All electrons are taken to have one mean free path λ, which isn't calculated. Correlations that make electrons heavier are left out."], "structure": {"cell": {"a": 3.592, "c": 6.096}, "sites": [["Ni", "2c", 0.5, 0, 0], ["Pt", "1a", 0, 0, 0.3446], ["Pt", "1b", 0.5, 0.5, 0.6205], ["Ge", "1a", 0, 0, 0.7462], ["Si", "1b", 0.5, 0.5, 0.2356]], "relaxed_in": "r²SCAN", "starting_structure": "a calculated one from the Open Quantum Materials Database"}, "values": {"plasma_frequency_eV": 3.65, "rms_fermi_velocity_1e5_m_per_s": 7.68, "resistivity_times_mean_free_path_1e-16_ohm_m2": 28.8, "lowest_plasma_frequency_eV": 3.27, "highest_plasma_frequency_eV": 3.82, "resistivity_times_mean_free_path_along_best_axis_1e-16_ohm_m2": 26.7, "resistivity_times_mean_free_path_along_worst_axis_1e-16_ohm_m2": 34.0}, "ground_state": {"method": "r²SCAN", "program": "dft", "energy_above_hull_meV_per_atom": 5, "magnetic_order": "none"}, "notes_on_the_results": {"notes": ["The plasma frequency is 3.82 eV in the ab plane and 3.27 along c, with a root mean square of 3.65. On their own k-mesh, these sums have 0.11 states per eV and atom at the Fermi level.", "The resistivity times λ is 26.7 × 10⁻¹⁶ Ω m² in the ab plane and 34.0 along c, with a harmonic mean of 28.8."]}, "run_times": {"this_property": ["r²SCAN single point with band energies, 3 runs (6 atoms, 576 k-points): from 17 s (bands at 105 k-points) to 36 s (bands at 320 k-points) on 4 vCPUs (AMD EPYC), summing to 78 s.", "BoltzTraP2, band interpolation and Boltzmann transport, 2 runs (6 atoms, 4 bands): 8 s (250 irreducible k-points) and 9 s (105 irreducible k-points) on 4 vCPUs (Intel Xeon).", "Together these used 6.3 vCPU-minutes."]}}